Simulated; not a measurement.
{"formula": "Al2BiSb", "space_group": "I-42d", "property": "electric field gradients and quadrupole couplings", "method": {"name": "r²SCAN+rVV10", "program": "dft", "known_error": "In our tests on 74 crystals, 83 quadrupole couplings of various elements lay typically 10% from the measured ones, and within 25% four times in five, though small ones can be far off."}, "notes": ["The gradients are for atoms at rest. Vzz is the tensor's principal value of largest size. A coupling is the size of eQVzz/h, for the isotope's tabulated quadrupole moment Q (Stone, IAEA, INDC(NDS)-0833, 2021, and for Bi arXiv:2503.19488). The gradients are calculated with harder PAW data than usual, which can change the gradients at elements other than Bi by about a tenth.", "Spin–orbit coupling is left out, which can move the gradients at and beside Bi and Sb. In our tests it moved some heavy elements' by next to nothing, and Bi's in Bi₂Se₃ by over half.", "The remaining notes are on the crystal's structure and ground state.", "The ground state's two gaps alone don't show whether spin–orbit coupling has inverted the bands.", "Without spin–orbit coupling, the gap in r²SCAN+rVV10 of a compound of Pb, Bi or Po can be far wider than the real one, as it is in PbTe and Bi₂Te₃.", "With spin–orbit coupling a gap in r²SCAN+rVV10 is usually too narrow, unless the bands are inverted, so it needn't be nearer the real one than the gap without."], "caution": "Some of these results are doubtful; see the notes after them.", "structure": {"cell": {"a": 6.247, "c": 12.489}, "sites": [["Al", "8d", 0.2591, 0.25, 0.125], ["Bi", "4a", 0, 0, 0], ["Sb", "4b", 0, 0, 0.5]], "relaxed_in": "r²SCAN+rVV10", "starting_structure": "a calculated one from the Alexandria database"}, "values": {"sites": {"Al": {"Vzz_1e21_V_per_m2": 0.32, "asymmetry": 1.0, "isotope": "27Al", "quadrupole_coupling_size_MHz": 1.13, "highest_NQR_line_MHz": 0.299}, "Bi": {"Vzz_1e21_V_per_m2": -0.42, "asymmetry": 0.0, "Vzz_axis": "along c", "isotope": "209Bi", "quadrupole_coupling_size_MHz": 4.32, "highest_NQR_line_MHz": 0.72}, "Sb": {"Vzz_1e21_V_per_m2": 0.28, "asymmetry": 0.0, "isotope": "121Sb", "quadrupole_coupling_size_MHz": 3.69, "highest_NQR_line_MHz": 1.11}}}, "ground_state": {"method": "r²SCAN+rVV10", "program": "dft", "energy_above_hull_meV_per_atom": 14, "magnetic_order": "none"}, "notes_on_the_results": {"notes": ["By Löwdin's projections, Bi's p orbital along the axis of Vzz holds 1.18 electrons, and the two across it 1.18 each on average. These counts move charge from anions to cations, so they compare only between sites with like neighbours, and to about 0.03 electron. In our tests an imbalance of under 0.2 electron followed the gradient poorly.", "Where the asymmetry is near 1, Vzz's sign and axis say little."]}, "run_times": {"this_property": ["r²SCAN+rVV10 single point with electric field gradients (8 atoms, 147 k-points, 800 eV cutoff): 41 s on 4 vCPUs (AMD EPYC).", "r²SCAN+rVV10 single point (8 atoms, 147 k-points): 20 s on 4 vCPUs (AMD EPYC).", "Together these used 4.1 vCPU-minutes."]}}